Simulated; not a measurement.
{"formula": "Na3LiTl4Br8", "space_group": "R-3m", "property": "band gap", "method": {"name": "HSE06, without phonons or spin–orbit coupling, but for the values that name the coupling", "program": "dft", "known_error": "In our tests on ten halides of Tl or Pb, HSE06 without spin–orbit coupling missed the measured gap by 0.3 eV on average, either way."}, "notes": ["Whether the gap is direct is left open, since the calculated cell is nearly 4 copies of a smaller one, whose bands it folds together.", "The change that spin–orbit coupling makes to the gap is from HSE06 made self-consistent with it.", "In our tests on five halides of Tl or Pb, HSE06's gap with the coupling was 0.4 to 1.0 eV narrower than the measured one."], "values": {"band_gap_eV": 3.23, "gap_type": null, "least_direct_gap_eV": null, "band_gap_with_spin_orbit_eV": 3.0}, "structure": {"cell": {"a": 8.536, "c": 22.587}, "sites": [["Na", "9d", 0.5, 0, 0.5], ["Li", "3b", 0, 0, 0.5], ["Tl", "3a", 0, 0, 0], ["Tl", "9e", 0.5, 0, 0], ["Br", "6c", 0, 0, 0.2381], ["Br", "18h", 0.1622, 0.8378, 0.5699]], "relaxed_in": "r²SCAN+rVV10", "starting_structure": "a calculated one from the Alexandria database"}, "ground_state": {"method": "r²SCAN+rVV10", "program": "dft", "energy_above_hull_meV_per_atom": 37, "band_gap_eV": 2.76, "band_gap_with_spin_orbit_eV": 2.53, "magnetic_order": "none"}, "run_times": {"this_property": ["HSE06 single point with band energies (16 atoms, 25 k-points, bands at 2 k-points): 29 s on 16 vCPUs (Intel Xeon).", "HSE06 single point (16 atoms, 2×2×2 k-mesh): 8 s on 16 vCPUs (Intel Xeon).", "HSE06+SOC single point (16 atoms, 2×2×2 k-mesh): 46 s on 16 vCPUs (Intel Xeon).", "Together these used 22 vCPU-minutes."]}}